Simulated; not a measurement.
{"formula": "BAs", "space_group": "F-43m", "property": "a dopant's or impurity's charge states, levels and formation energy", "of": {"defect": "Zr on B's site"}, "series": ["Guests on B's site in BAs (F-43m)", "Zr on B's site in different crystals"], "results": {"r²SCAN": {"method": {"name": "r²SCAN supercell at one k-point, searched from several starting structures in PBEsol, corrected for its size, and set against HSE06's band edges, with the energies of the states that are stable or nearly so from a larger supercell of 128 atoms at four k-points", "program": "VASP 6.6.1 for the supercells and the alignment of the band edges, and our DFT code for the host's permittivities, gap in HSE06 and competing phases, with our own scripts for the search, the relaxations and the size correction", "known_error": "As it's run here, against 33 measured levels of 4d and 5d metals on a site (21 in Si or Ge), this method was 0.18 eV off on average, or 14% of the gap (35% at worst), and mostly too high, where guessing mid-gap is 26% off. Any that it didn't find in the gap (5) count as at its edge. That passed our mark. As it's run here, 16 levels of single donors were 0.12 eV from measured ones on average, or 39% of their mean depth. It gave no value for 4 more, which may be the harder ones. The tests of the method as it's run here weren't blind: the calculation, and our rules for which values count, were refined after results on those cases had been seen, though nothing was fitted to them. With earlier builds and no larger supercell, a blind test missed our pass mark on 20 donors, whose depths were 0.15 eV from measured ones on average (75% of the mean depth). Formation energies were checked only for 8 interstitial 3d metals in Si, and were 0.43 eV (16%) from measured ones on average, and mostly too low.", "formation_energies": "They are VASP's, all lowered by 0.07 eV, which is our DFT code's difference from it on single points at a charge of +1, each with its own elements. That is because VASP's PAW files here are lighter."}, "values": {"host_band_gap_in_HSE06_eV": 1.83, "stable_charges": [1, 0], "further_charges_may_be_stable": true, "transition_levels": [{"charges": "+1/0", "above_valence_band_eV": null, "below_conduction_band_eV": null}], "formation_energy_with_fermi_level_at_valence_band_top_eV": {"+2": 5.99, "+1": 5.39, "0": null, "-1": 8.62}, "formation_energy_with_fermi_level_in_mid_gap_eV": 6.31, "growth_for_these_energies": {"favours_the_defect": "most", "chemical_potentials_from_elements_at_0_K_eV": {"Zr": -2.88, "B": -0.24}, "in_equilibrium_with": ["the phases into which the crystal would decompose, in its place", "elemental As", "solid B₆As from the Materials Project", "solid ZrAs₂ from the Materials Project"]}, "unpaired_electrons": {"+1": 0, "0": 1}}, "bader_charges": {"method": "Bader's partition of r²SCAN's density in our DFT code, on VASP's structures and spins, in units of e. They are usually much smaller than formal charges.", "by_the_cell's_charge": {"+1": {"guest": 1.57, "atom_that_it_replaces": 0.21, "nearest_neighbours": [{"element": "B", "count": 3, "mean_charge": 0.04, "in_the_perfect_crystal": 0.21}, {"element": "As", "count": 4, "mean_charge": -0.48, "in_the_perfect_crystal": -0.21}]}}}, "second_code": {"method": "Our DFT code repeated the stable states in r²SCAN as single points on VASP's structures and spins, with its own PAW files and its own energies of the elements. It then searched each for a lower electronic state, with the spin free and the atoms held. The structures, the band edges, any change in a larger supercell and any hydrogen-like estimate are taken from the first calculation, so those aren't checked. For a localised carrier only the closed shell at its structure was repeated, since its energy is taken from that.", "formation_energy_from_the_elements_in_mid_gap": {"VASP_eV": 3.74, "dft_eV": 3.67, "difference_as_percent": -1.9}, "search_by_charge": {"+1": "It found no state more than 0.05 eV lower."}}}, "HSE06": {"method": {"name": "HSE06 supercell at one k-point, with the atoms relaxed from where r²SCAN left them after a search in PBEsol, and corrected for its size, with r²SCAN's changes of energy in a larger supercell of 128 atoms at four k-points", "program": "Our DFT code, after the semilocal runs in VASP 6.6.1, with our own scripts for the search, the relaxations and the size correction", "known_error": "As it's run here, against 33 measured levels of 4d and 5d metals on a site (21 in Si or Ge), this method was 0.12 eV off on average, or 10% of the gap (32% at worst), and mostly too high, where guessing mid-gap is 26% off. Any that it didn't find in the gap (6) count as at its edge. That passed our mark. As it's run here, 19 levels of single donors were 0.10 eV from measured ones on average, or 32% of their mean depth. It gave no value for 1 more, which may be the harder ones. The tests of the method as it's run here weren't blind: the calculation, and our rules for which values count, were refined after results on those cases had been seen, though nothing was fitted to them. With an earlier build of VASP, no larger supercell and the atoms held, a blind test missed our pass mark on 20 donors, whose depths were 0.13 eV from measured ones on average (59% of the mean depth)."}, "values": {"host_band_gap_eV": 1.83, "stable_charges": [1, 0], "further_charges_may_be_stable": true, "transition_levels": [{"charges": "+1/0", "above_valence_band_eV": 1.29, "below_conduction_band_eV": 0.54}]}}, "DD-RSH-CAM": {"method": {"name": "DD-RSH-CAM supercell at one k-point, with the atoms relaxed from where r²SCAN left them after a search in PBEsol, and corrected for its size, with r²SCAN's changes of energy in a larger supercell of 128 atoms at four k-points", "program": "Our DFT code, after the semilocal runs in VASP 6.6.1, with our own scripts for the search, the relaxations and the size correction", "known_error": "As it's run here, against 31 measured levels of 4d and 5d metals on a site (21 in Si or Ge), this method was 0.17 eV off on average, or 13% of the gap (32% at worst), and mostly too high, where guessing mid-gap is 25% off. Any that it didn't find in the gap (6) count as at its edge. That passed our mark. It gave no value for 2 more. As it's run here, 20 levels of single donors were 0.15 eV from measured ones on average, or 50% of their mean depth, and mostly too deep. The tests of the method as it's run here weren't blind: the calculation, and our rules for which values count, were refined after results on those cases had been seen, though nothing was fitted to them. With an earlier build of VASP, no larger supercell and the atoms held, a blind test missed our pass mark on 17 donors, whose depths were 0.19 eV from measured ones on average (79% of the mean depth)."}, "values": {"host_band_gap_eV": 1.79, "stable_charges": [1, 0], "further_charges_may_be_stable": true, "transition_levels": [{"charges": "+1/0", "above_valence_band_eV": 1.26, "below_conduction_band_eV": 0.53}]}}}, "formation_energy_from_the_elements_in_mid_gap": {"about": "The guest comes from its element at 0 K, and any atom that it replaces returns to its own, so no compound limits their chemical potentials. The Fermi level is in the middle of HSE06's gap, and each method has its own lowest charge there. The elements have r²SCAN's structures and magnetic orders in each method, but for weak moments and moves worth under 0.05 eV, and any change that r²SCAN found in a larger supercell is added in each. Unless it's noted otherwise, the r²SCAN and rev-vdW-DF2 values are VASP's, shifted by our DFT code's difference from it on single points in r²SCAN. The HSE06 value comes from the same code and supercells as its levels, with no dispersion forces. The rev-vdW-DF2 value comes from single points in VASP on r²SCAN's structures and spins, at each charge within 0.5 eV of the lowest in r²SCAN. HSE06's and rev-vdW-DF2's formation energies haven't been checked against measurements. HSE06's value rests on elemental Zr, and a hybrid is poorly suited to a metal with partly filled d bands.", "r²SCAN": {"program": "VASP, shifted towards our DFT code", "charge": 1, "energy_eV": 3.67}, "HSE06": {"program": "our DFT code", "charge": 1, "energy_eV": 3.72, "by_charge_with_fermi_level_at_valence_band_top_eV": {"+1": 2.8, "0": 4.09}}, "rev-vdW-DF2": {"program": "VASP, shifted towards our DFT code", "charge": 1, "energy_eV": 3.72}, "agreement": {"on_the_sign": "they agree", "spread_eV": 0.05, "spread_as_percent_of_the_mean_size": 1}}, "explaining_quantities": {"about": "These are for the first supercell, and the charges that came out stable, except those whose energy is only an estimate. Each functional relaxes from the last one's structure, and stops once it's predicted to gain under 8 meV more (16 in r²SCAN, after its first step), so distances may be a few hundredths of an Å off its own minimum, or still the last one's. One k-point can split bonds that should be equal, by as much as 6% for a soft centre in a narrow gap, and so a splitting of that size doesn't show a real distortion. A guest's move off its site may be false too. Orbitals are Kohn–Sham ones at the supercell's one k-point, which misses the band edges, and count from that functional's own valence-band top with no correction for the cell's charge, so they aren't transition levels. The nearest atoms needn't all be bonded.", "host_band_edges_on_r²SCAN's_structure_with_the_mean_potentials_aligned": {"r²SCAN": {"valence_band_top_eV": 0.0, "conduction_band_bottom_eV": 1.37}, "HSE06": {"valence_band_top_eV": -0.3, "conduction_band_bottom_eV": 1.52}}, "host_static_permittivity_in_r²SCAN_principal_values": [9.4, 9.4, 9.4], "r²SCAN": {"moments_and_shares": "within VASP's atomic spheres", "nearest_atoms_of_the_replaced_atom_Å": {"As": [2.07, 2.07, 2.08, 2.08]}, "by_charge": {"+1": {"nearest_atoms_Å": {"As": [2.38, 2.39, 2.39, 2.88], "B": [2.66, 2.67, 2.72]}, "guest_off_its_site_Å": 1.02, "largest_move_of_a_host_atom_Å": 0.43, "the_cell's_moment_μB": 0, "highest_filled_orbital": {"eV": -0.24, "percent_on_the_guest": 14}, "lowest_empty_orbital": {"eV": 1.62, "percent_on_the_guest": 48}}, "0": {"is_settled": false, "nearest_atoms_Å": {"As": [2.41, 2.42, 2.42, 2.92, 2.94, 2.98], "B": [2.49, 2.54, 2.59]}, "guest_off_its_site_Å": 1.27, "largest_move_of_a_host_atom_Å": 0.43, "percent_of_the_trapped_carrier_on_the_guest": 49}}}, "HSE06": {"moments_and_shares": "Hirshfeld's and Voronoi's, in our DFT code", "nearest_atoms_of_the_replaced_atom_Å": {"As": [2.07, 2.07, 2.08, 2.08]}, "by_charge": {"+1": {"nearest_atoms_Å": {"As": [2.4, 2.4, 2.42, 2.89], "B": [2.65, 2.66, 2.72]}, "guest_off_its_site_Å": 1.04, "largest_move_of_a_host_atom_Å": 0.45, "the_cell's_moment_μB": 0, "highest_filled_orbital": {"eV": -0.27, "percent_on_the_guest": 11}, "lowest_empty_orbital": {"eV": 2.13, "percent_on_the_guest": 26}}, "0": {"nearest_atoms_Å": {"As": [2.41, 2.42, 2.42, 2.92, 2.93, 2.97], "B": [2.5, 2.54, 2.58]}, "guest_off_its_site_Å": 1.28, "largest_move_of_a_host_atom_Å": 0.42, "the_cell's_moment_μB": 1, "moment_on_the_guest_μB": 0.41, "highest_filled_orbital": {"eV": 1.22, "percent_on_the_guest": 35}, "lowest_empty_orbital": {"eV": 2.14, "percent_on_the_guest": 26}}}}, "DD-RSH-CAM": {"moments_and_shares": "Hirshfeld's and Voronoi's, in our DFT code", "nearest_atoms_of_the_replaced_atom_Å": {"As": [2.07, 2.07, 2.08, 2.08]}, "by_charge": {"+1": {"nearest_atoms_Å": {"As": [2.4, 2.4, 2.42, 2.88], "B": [2.65, 2.65, 2.71]}, "guest_off_its_site_Å": 1.04, "largest_move_of_a_host_atom_Å": 0.45, "the_cell's_moment_μB": 0, "highest_filled_orbital": {"eV": -0.26, "percent_on_the_guest": 11}, "lowest_empty_orbital": {"eV": 2.13, "percent_on_the_guest": 24}}, "0": {"nearest_atoms_Å": {"As": [2.4, 2.41, 2.42, 2.92, 2.94, 2.97], "B": [2.5, 2.55, 2.58]}, "guest_off_its_site_Å": 1.27, "largest_move_of_a_host_atom_Å": 0.42, "the_cell's_moment_μB": 1, "moment_on_the_guest_μB": 0.39, "highest_filled_orbital": {"eV": 1.17, "percent_on_the_guest": 32}, "lowest_empty_orbital": {"eV": 2.14, "percent_on_the_guest": 25}}}}}, "structure": {"host": {"relaxed_in": "r²SCAN", "relaxed_by": "our DFT code", "cell": {"a": 4.784}, "sites": [["B", "4a", 0, 0, 0], ["As", "4c", 0.25, 0.25, 0.25]], "starting_structure": "a measured one from the Crystallography Open Database"}, "defect_in_r²SCAN": {"supercell_vectors_Å": [[-7.177, 0.0, 7.177], [0.0, 7.177, 7.177], [-7.177, 7.177, 0.0]], "the_16_nearest_atoms_from_the_guest_by_charge_Å": {"+1": [["As", -0.8, -2.11, 0.75], ["As", 2.12, 0.8, 0.75], ["As", -0.78, 0.78, -2.13], ["B", -1.86, -0.61, 1.81], ["B", 0.62, 1.86, 1.81], ["B", -1.86, 1.87, -0.68], ["As", 1.64, -1.63, -1.71], ["As", -0.6, 0.61, 2.98], ["As", -3.03, 0.62, 0.55], ["As", -0.61, 3.03, 0.55], ["B", 0.61, -3.04, 1.84], ["B", 3.05, -0.61, 1.84], ["B", -1.87, -3.03, -0.66], ["B", 3.04, 1.88, -0.67], ["B", -1.86, -0.6, -3.08], ["B", 0.6, 1.87, -3.08]], "0, not settled": [["As", -0.55, -2.24, 0.67], ["As", -0.57, 0.63, -2.26], ["As", 2.25, 0.6, 0.65], ["B", -1.65, 1.69, -0.79], ["B", -1.68, -0.79, 1.74], ["B", 0.82, 1.72, 1.75], ["As", -2.85, 0.44, 0.46], ["As", -0.39, 2.88, 0.46], ["As", -0.4, 0.45, 2.92], ["As", 1.8, -1.76, -1.75], ["B", -1.67, -0.75, -3.17], ["B", -1.67, -3.18, -0.71], ["B", 0.81, 1.71, -3.18], ["B", 3.22, 1.71, -0.71], ["B", 0.81, -3.2, 1.75], ["B", 3.23, -0.75, 1.76]]}}}, "notes": {"on all the methods": ["Charges from +2 to −1 were calculated, in a supercell of 54 atoms whose images lie 10.1 Å apart. There, at one mean-value k-point, away from Γ, VASP relaxed 59 defect structures with PBEsol, and then, with r²SCAN, the best at each charge that the defect held. A relaxation stops, often at its first step in the second functional, once it is predicted to gain under 4 meV more in the first or 8 meV in the second (16 after its first step), and that gain is counted. One that runs out of steps may have up to 50 meV left. The size correction (after Kumagai and Oba) uses a static permittivity of 9.4. Of the structures in PBEsol, 36 began from random distortions, at charges of +1, 0 and −1. Where PBEsol left other forms near the best there, the lowest few were relaxed in r²SCAN too. Last, two in PBEsol began from the best structure of a nearby charge. That stage, with its finds carried to nearby charges, lowered the first supercell's own state by 0.39 eV at −1.", "The search was cut short on the side of more negative charges, so one that isn't counted may be stable near the conduction band.", "Only the nearest neighbours are listed, so longer bonds may be left out.", "Every value leaves out spin–orbit coupling, which in r²SCAN narrows the host's gap by 0.07 eV (5%).", "The host was relaxed with its symmetry kept. On a coarser k-mesh that both codes took, VASP's gap with the supercell's PAW files differs from our DFT code's in HSE06 by +0.004 eV (+0.2%), and in DD-RSH-CAM by +0.047 eV (+2.6%). The conduction-band bottom is set by our DFT code's gap, so depths below it from VASP's cells would change by as much against VASP's own.", "DD-RSH-CAM's share of exact exchange comes from the electronic permittivity in r²SCAN, and wasn't made self-consistent. Fitted to the screening in the random-phase approximation on r²SCAN's bands, its inverse range is 1.37 Å⁻¹.", "The search can still miss a lower structure. In 91 settled defects of a random sample, twelve further random starting structures at each charge that they held lowered the least energy at some Fermi level by over 0.1 eV in 11, in r²SCAN's first supercell. The median of those falls was 0.4 eV (17% of the gap), and the largest 1.9 eV. Counting unstable charges too, 27 of 424 states fell by over 0.1 eV. This record's values include no such further random structures.", "At a charge of −1, the stage with random starts replaced the search's earlier state, for a gain of under 0.5 eV. That earlier state didn't go on to any larger supercell or hybrid, where it could be the lower. ", "To scale any error here, 0.1 eV is 5.5% of this crystal's gap in HSE06. The tests and other runs of ours that the methods' notes cite mostly used earlier builds of the programs."], "on r²SCAN": ["Aligned by the mean electrostatic potential, HSE06's valence-band top lies 0.30 eV below r²SCAN's, and its conduction-band bottom 0.15 eV above r²SCAN's, whose gap is 1.37 eV with the supercell's settings. Unless it is said below, a deep level stays put while those edges move, so its depth changes by that edge's shift.", "With r²SCAN, VASP also relaxed the states that are stable or nearly so in a larger supercell, of 128 atoms whose images lie 13.5 Å apart, and corrected them likewise. That changed their energies by +0.01 eV at +1, −0.13 eV at 0, −0.21 eV at 0 with the electron trapped and −0.05 eV at −1. In that cell they and the perfect crystal were last relaxed with four k-points in place of one, which by itself changed their energies by up to 0.13 eV, except that a state with a trapped or a widely spread carrier kept one, and takes that change from a state without it. The results include those changes, while the structures and the relaxation that follows a capture are the first cell's. Any other charge takes the change of the nearest one that was repeated without a trapped carrier. Counting from the valence-band top, the first cell alone gave (+1/0) at 1.53 eV; (0/−1) unsettled at 1.76 eV. Not all of that is settled. A still larger cell might move (+1/0) by up to as much again, either way.", "It isn't known whether the defect can turn negative.", "At a charge of +1, it has 4 As at 2.38 to 2.88 Å and 3 B at 2.66 to 2.72 Å, where B had 4 As at 2.07 Å, and lies 1.0 Å off the site. At a charge of 0 the defect has the localised electron. 49% of its orbital is on one Zr. The Zr's 7 bonds to As, of 2.38 to 3.14 Å, change by between −0.22 and +0.18 Å. The Zr moves 0.26 Å relative to those neighbours.", "At a charge of −1 it or the atoms near it can rearrange, but the best such structure that was found misses being stable by 0.09 eV where it comes nearest: it has 3 B at 2.18 to 2.34 Å and 5 As at 2.48 to 2.62 Å, where B had 4 As at 2.07 Å (of which 1 As is now 3.88 Å away), and lies 1.9 Å off the site.", "These energies put the crystal 23 meV per atom above its competing phases of other formulas, which is within the functional's error, so it is taken as level with them, which narrows the chemical potentials' range or fixes them.", "The following capture's numbers are only for information, and aren't settled, since the energy of one of its two charges isn't. At a charge of 0 the defect can capture a hole from the valence-band top, which frees 1.31 eV. The atoms then move, by 2.8 amu^½ Å in mass-weighted distance, and give 0.25 eV to phonons, so the emission peaks at 1.06 eV. By the forces that set off that motion, the phonons' mean energy is 33 meV, and so the Huang–Rhys factor is 7.6. That makes the band 0.21 eV wide at half its height in the cold, and 0.28 eV at 300 K. The two states' parabolas cross 1.1 eV up, which is the classical barrier to capture without light. Any error in HSE06's gap passes into these energies.", "Where Zr has a partly filled d or f shell, its levels are less sure, since r²SCAN misplaces such a shell.", "At a charge of 0 the electron is loosely trapped. In our tests such ones came out up to 1.1 eV deeper than in HSE06, so that charge's energy and levels aren't settled.", "These numbers aren't settled, and are only for information. With the Fermi level at the valence-band top, the formation energy came out at 6.70 eV at a charge of 0. A localised carrier's energy is from an orbital of the distorted cell without it, and moves with its band edge from r²SCAN to HSE06. Counted from the valence-band top, the runs put the level (+1/0) at 1.31 eV.", "At a charge of +2, where it isn't stable, the last carriers may be the band's own, which only so small a cell holds near the defect.", "The chemical potentials rest on energies at 0 K in r²SCAN, by our DFT code, of the elements, the host and any competing phases, each relaxed within its symmetry and searched for lower magnetic states in small cells. Those phases were picked from lists of known and predicted crystals by earlier calculations and learned potentials' estimates, so one may have been missed. Unmeasured cells that seem to be only the host with a little of the guest weren't counted."], "on HSE06": ["Our DFT code then relaxed the perfect cell and six of the defect's structures in HSE06, on the same lattice. The perfect cell's atoms hardly moved. The valence-band top is the perfect cell's highest level, moved by HSE06's step from its k-point to the true top, and the gap of 1.8 eV is HSE06's by our DFT code.", "At each structure's end our DFT code searched for a lower electronic state, with the net spin free. The atoms were held in that search, so it can miss a state that is lower only once they have moved. For the states that count it found none more than 0.03 eV lower.", "With r²SCAN, VASP also relaxed the states that are stable or nearly so in a larger supercell, of 128 atoms whose images lie 13.5 Å apart, and corrected them likewise. That changed their energies by +0.01 eV at +1, −0.21 eV at 0 and −0.05 eV at −1. In that cell they and the perfect crystal were last relaxed with four k-points in place of one, which by itself changed their energies by up to 0.13 eV, except that a state with a trapped or a widely spread carrier kept one, and takes that change from a state without it. HSE06 wasn't run in that cell, and its energies at those charges are given the same changes. A still larger cell might move a level by up to as much again, either way. Any other charge takes the change of the nearest one that was repeated without a trapped carrier. Where its own electron is spread and not trapped, that state takes the change of the one without it.", "No negative state was found to be stable in the gap (but no starting structure put a second electron into the first one's distortion).", "Counting from the valence-band top, the study from r²SCAN's energies, in the same gap, has (+1/0) at 1.31 eV. That study's energy at a charge of 0 isn't plain r²SCAN's, whose self-interaction tends to spread a carrier. The trapped electron's energy is taken from its orbital, as calculated in the same structure without that carrier. Not all of that study's levels are settled.", "At a charge of +1, it has 4 As at 2.40 to 2.89 Å and 3 B at 2.65 to 2.72 Å, where B had 4 As at 2.07 Å, and lies 1.0 Å off the site. At a charge of 0, with one unpaired electron and 42% of the atoms' spin on one Zr, it has 5 As at 2.41 to 2.93 Å and 3 B at 2.50 to 2.58 Å, where B had 4 As at 2.07 Å (of which 1 As is now 3.07 Å away), and lies 1.3 Å off the site.", "At a charge of −1 it can rearrange, but the best such structure that was found misses being stable by 0.08 eV where it comes nearest: it has 3 B at 2.18 to 2.34 Å and 5 As at 2.47 to 2.62 Å, where B had 4 As at 2.07 Å (of which 1 As is now 3.86 Å away), and lies 1.9 Å off the site.", "The defect's own relaxation in HSE06 gained 0.02 eV at +2, 0.02 eV at +1, 0.02 eV at 0 and 0.01 eV at −1. With self-interaction taken out, the study in r²SCAN traps an electron 0.52 eV from the conduction-band bottom, at a charge of 0. Methods can differ by half an eV or more on such a carrier, even on one structure.", "By the forces that set off that motion, the phonons' mean energy is 31 meV, and so the Huang–Rhys factor is 7.6. That makes the band 0.20 eV wide at half its height in the cold, and 0.28 eV at 300 K. The two states' parabolas cross 1.1 eV up, which is the classical barrier to capture without light. Any error in HSE06's gap passes into these energies. Stiff modes rule the phonons' mean energy, so the Huang–Rhys factor is a lower bound. This isn't the light of a transition within Zr's own d or f shells, which wasn't calculated. This hybrid's light, as it's calculated here, wasn't checked against measurement. This capture's relaxation rests on one k-point in the first supercell, and has no usable check on more. ", "Where Zr has a partly filled d or f shell, its levels are less sure, since its starting structures and spins come from semilocal functionals, and a hybrid too can misplace such a shell."], "on DD-RSH-CAM": ["Our DFT code then relaxed the perfect cell and six of the defect's structures in DD-RSH-CAM, on the same lattice. The perfect cell's atoms hardly moved. The valence-band top is the perfect cell's highest level, moved by DD-RSH-CAM's step from its k-point to the true top, and the gap of 1.8 eV is DD-RSH-CAM's by our DFT code. DD-RSH-CAM's share of exact exchange falls from 100% at short range to 11% at long range, which is the inverse of the crystal's electronic permittivity, and is half way between at 0.3 Å.", "At each structure's end our DFT code searched for a lower electronic state, with the net spin free. The atoms were held in that search, so it can miss a state that is lower only once they have moved. For the states that count it found none more than 0.03 eV lower.", "With r²SCAN, VASP also relaxed the states that are stable or nearly so in a larger supercell, of 128 atoms whose images lie 13.5 Å apart, and corrected them likewise. That changed their energies by +0.01 eV at +1, −0.21 eV at 0 and −0.05 eV at −1. In that cell they and the perfect crystal were last relaxed with four k-points in place of one, which by itself changed their energies by up to 0.13 eV, except that a state with a trapped or a widely spread carrier kept one, and takes that change from a state without it. DD-RSH-CAM wasn't run in that cell, and its energies at those charges are given the same changes. A still larger cell might move a level by up to as much again, either way. Any other charge takes the change of the nearest one that was repeated without a trapped carrier. Where its own electron is spread and not trapped, that state takes the change of the one without it.", "No negative state was found to be stable in the gap (but no starting structure put a second electron into the first one's distortion).", "Counting from the valence-band top, the study from r²SCAN's energies, in HSE06's gap of 1.8 eV, has (+1/0) at 1.31 eV. That puts (+1/0) 0.52 eV below HSE06's conduction-band bottom. That study's energy at a charge of 0 isn't plain r²SCAN's, whose self-interaction tends to spread a carrier. The trapped electron's energy is taken from its orbital, as calculated in the same structure without that carrier. Not all of that study's levels are settled.", "At a charge of +1, it has 4 As at 2.40 to 2.88 Å and 3 B at 2.65 to 2.71 Å, where B had 4 As at 2.07 Å, and lies 1.0 Å off the site. At a charge of 0, with one unpaired electron and 39% of the atoms' spin on one Zr, it has 4 As at 2.40 to 2.92 Å and 3 B at 2.50 to 2.58 Å, where B had 4 As at 2.07 Å (of which 1 As is now 3.07 Å away), and lies 1.3 Å off the site.", "At a charge of −1 it can rearrange, but the best such structure that was found misses being stable by 0.07 eV where it comes nearest: it has 3 B at 2.18 to 2.33 Å and 6 As at 2.48 to 2.66 Å, where B had 4 As at 2.07 Å (of which 1 As is now 3.86 Å away), and lies 1.9 Å off the site.", "The defect's own relaxation in DD-RSH-CAM gained 0.02 eV at +2, 0.02 eV at +1, 0.02 eV at 0 and 0.01 eV at −1. With self-interaction taken out, the study in r²SCAN traps an electron 0.52 eV from the conduction-band bottom, at a charge of 0. Methods can differ by half an eV or more on such a carrier, even on one structure.", "By the forces that set off that motion, the phonons' mean energy is 32 meV, and so the Huang–Rhys factor is 7.2. That makes the band 0.20 eV wide at half its height in the cold, and 0.27 eV at 300 K. The two states' parabolas cross 1.1 eV up, which is the classical barrier to capture without light. Any error in DD-RSH-CAM's gap passes into these energies. Stiff modes rule the phonons' mean energy, so the Huang–Rhys factor is a lower bound. This isn't the light of a transition within Zr's own d or f shells, which wasn't calculated. This hybrid's light, as it's calculated here, wasn't checked against measurement. This capture's relaxation rests on one k-point in the first supercell, and has no usable check on more. ", "Where Zr has a partly filled d or f shell, its levels are less sure, since its starting structures and spins come from semilocal functionals, and a hybrid too can misplace such a shell."]}, "run_times": ["HSE06 single point, with a search for lower states, in our DFT code, 2 runs (54 atoms): 76 to 158 s each on 8 vCPUs (AMD EPYC, Intel Xeon).", "HSE06 relaxation, with a search for lower states, in our DFT code, 8 runs (54 atoms): 43 to 680 s each on 8 vCPUs (AMD EPYC, Intel Xeon).", "HSE06 band edges of the host in our DFT code (2 atoms): 4 s on 16 vCPUs (AMD EPYC).", "DD-RSH-CAM single point, with a search for lower states, in our DFT code, 2 runs (54 atoms): 85 to 115 s each on 8 vCPUs (AMD EPYC, Intel Xeon).", "DD-RSH-CAM relaxation, with a search for lower states, in our DFT code, 8 runs (54 atoms): 68 to 775 s each on 8 vCPUs (AMD EPYC, Intel Xeon).", "DD-RSH-CAM band edges of the host in our DFT code (2 atoms): 4 s on 16 vCPUs (AMD EPYC).", "HSE06 single point of a reference in our DFT code, 2 runs (2 to 12 atoms): 18 s each on 8 vCPUs (AMD EPYC).", "r²SCAN single point, with a search for lower states, in our DFT code, 3 runs (54 atoms): 32 to 49 s each on 8 vCPUs (AMD EPYC, Intel Xeon).", "r²SCAN single point of a reference in our DFT code, 2 runs (2 to 12 atoms): 3 to 11 s each on 8 vCPUs (AMD EPYC, Intel Xeon)."]}